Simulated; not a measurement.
{"material": "amorphous Al₀.₅In₀.₅O₁.₀₉N₀.₂₇ on GaN", "family": "amorphous insulators on GaN and silicon carbide", "design": {"channel": "GaN", "host": "In", "guest": "Al", "share": 0.5, "nitrogen": 0.2}, "what": "one periodic stack of amorphous Al₀.₅In₀.₅O₁.₀₉N₀.₂₇ and GaN(0001), with two interfaces", "formula": "Al27Ga120In27H18N136O66", "method": "Quenched from the melt with the learned potential PET-MAD, and partly relaxed in r²SCAN with the channel's inner planes held. The barriers use this stack's line-up, HSE06 edges for the channel, and dielectric-dependent PBE0 edges for the vibrating glass. The channel is two mirrored halves, whose backs are capped with hydrogen and face each other across a gap.", "check_against_measurements": {"summary": "Barriers for holes were compared with 18 photoemission values from three groups, mostly of simple oxides on GaN. A change of insulator within one group's values was 0.63 eV off, against 1.03 eV for predicting no change, but among the metal oxides alone it was hardly better than predicting no change. Barriers for electrons failed the same check (1.6 eV off, no better than no change), and oxynitrides, the interface's own dipole and the other properties are unchecked.", "properties": {"barrier for holes": {"bar": "missed, with an error in a change of 0.63 eV, where 0.5 was allowed and predicting no change gives 1.03", "least_change_taken_as_resolved": "0.65 eV"}}, "failed": {"barrier for electrons": "an error in a change of 1.63 eV, against a bar of 0.50 and 1.60 for predicting no change"}}, "known_limit": "Against 12 measured cases on GaN and SiC, ten of this method's conduction edges were within about 0.8 eV, as often high as low. MgO's was about 3 eV too low, and that of an oxide of Al and Ti 1.5 eV too high. So a change in the barrier for electrons between insulators was no better than predicting none.", "caveats": ["By our own rule, a cell is partly crystallised if its cations' strongest Bragg peak is over half a perfect crystal's. Glassy ones have 0.15 to 0.4 of it, and some lie between.", "The hybrid's gaps of these glasses can miss those of real films by about 2 eV either way. Silica's is 9.9 eV against a measured 8.9 (Afanas'ev and Stesmans, 2000), and MgO's barriers on GaN are 2.3 eV for holes and 0.1 for electrons, against a measured 1.2 and 2.8 (Supardan and colleagues, 2019)."], "against_photoemission": "This very pair wasn't compared. In the check's Al₂O₃ on GaN, the insulator's conduction edge over the channel's valence edge is 0.13 eV above the median of 3 series of measurements (whose values span 0.8 eV), and the barrier for holes is within 0.1 eV of the median of 2 series of measurements (whose values span 0.8 eV). In the check's Al₀.₆₄Ti₀.₃₆O₁.₆₈ on GaN, the insulator's conduction edge over the channel's valence edge is 1.55 eV above one group's measured value, and the barrier for holes is 0.66 eV above one group's measured value. Nitrogen moves the valence edge, and this design may miss by another amount.", "quench_ps": 13.8, "partly_crystallised": false, "strongest_bragg_peak_of_the_cations": 0.212, "barriers_ev": {"electrons": -0.366, "holes": 0.283}, "r2scan_gap_at_one_k_point_ev": 0.968, "largest_force_left_ev_angstrom": 0.074, "structure_from_learned_potential": {"lattice_angstrom": [[9.567, 5.524, 0.0], [-9.567, 5.524, 0.0], [0.0, 0.0, 46.77]], "sites_fractional": [["Ga", 0.9979, 0.4986, 0.6012], ["Ga", 0.1641, 0.8316, 0.5987], ["Ga", 0.9992, 0.0032, 0.6016], ["Ga", 0.1673, 0.3334, 0.5984], ["Ga", 0.3293, 0.6656, 0.5982], ["Ga", 0.3353, 0.1686, 0.599], ["Ga", 0.501, 0.4998, 0.5978], ["Ga", 0.6695, 0.8362, 0.5983], ["Ga", 0.5003, 0.9994, 0.6019], ["Ga", 0.6689, 0.3327, 0.6006], ["Ga", 0.8347, 0.6669, 0.5995], ["Ga", 0.829, 0.1642, 0.5969], ["N", 0.1621, 0.6632, 0.5859], ["N", 0.3331, 0.9998, 0.5868], ["N", 0.1674, 0.1661, 0.5862], ["N", 0.3339, 0.5, 0.5856], ["N", 0.4991, 0.8324, 0.5861], ["N", 0.5027, 0.3337, 0.5857], ["N", 0.6683, 0.6671, 0.5859], ["N", 0.8347, 0.0008, 0.5852], ["N", 0.6631, 0.1657, 0.5856], ["N", 0.8338, 0.4992, 0.5861], ["N", 0.999, 0.8362, 0.5864], ["N", 0.9989, 0.334, 0.5858], ["Ga", 0.1655, 0.6657, 0.5442], ["Ga", 0.3339, 0.0001, 0.5448], ["Ga", 0.1663, 0.1658, 0.5445], ["Ga", 0.3334, 0.4999, 0.5439], ["Ga", 0.5001, 0.8339, 0.5445], ["Ga", 0.5006, 0.333, 0.5442], ["Ga", 0.6674, 0.6667, 0.5441], ["Ga", 0.8341, 0.9999, 0.5439], ["Ga", 0.6654, 0.1666, 0.5442], ["Ga", 0.8335, 0.4996, 0.5446], ["Ga", 0.9997, 0.8341, 0.5446], ["Ga", 1.0, 0.3343, 0.5442], ["N", 0.0, 0.5, 0.5307], ["N", 0.1667, 0.8333, 0.5307], ["N", 0.0, 0.0, 0.5307], ["N", 0.1667, 0.3333, 0.5307], ["N", 0.3333, 0.6667, 0.5307], ["N", 0.3333, 0.1667, 0.5307], ["N", 0.5, 0.5, 0.5307], ["N", 0.6667, 0.8333, 0.5307], ["N", 0.5, 0.0, 0.5307], ["N", 0.6667, 0.3333, 0.5307], ["N", 0.8333, 0.6667, 0.5307], ["N", 0.8333, 0.1667, 0.5307], ["Ga", 0.0, 0.5, 0.4888], ["Ga", 0.1667, 0.8333, 0.4888], ["Ga", 0.0, 0.0, 0.4888], ["Ga", 0.1667, 0.3333, 0.4888], ["Ga", 0.3333, 0.6667, 0.4888], ["Ga", 0.3333, 0.1667, 0.4888], ["Ga", 0.5, 0.5, 0.4888], ["Ga", 0.6667, 0.8333, 0.4888], ["Ga", 0.5, 0.0, 0.4888], ["Ga", 0.6667, 0.3333, 0.4888], ["Ga", 0.8333, 0.6667, 0.4888], ["Ga", 0.8333, 0.1667, 0.4888], ["N", 0.1667, 0.6667, 0.4752], ["N", 0.3333, 1.0, 0.4752], ["N", 0.1667, 0.1667, 0.4752], ["N", 0.3333, 0.5, 0.4752], ["N", 0.5, 0.8333, 0.4752], ["N", 0.5, 0.3333, 0.4752], ["N", 0.6667, 0.6667, 0.4752], ["N", 0.8333, 1.0, 0.4752], ["N", 0.6667, 0.1667, 0.4752], ["N", 0.8333, 0.5, 0.4752], ["N", 0.0, 0.8333, 0.4752], ["N", 1.0, 0.3333, 0.4752], ["Ga", 0.1667, 0.6667, 0.4333], ["Ga", 0.3333, 1.0, 0.4333], ["Ga", 0.1667, 0.1667, 0.4333], ["Ga", 0.3333, 0.5, 0.4333], ["Ga", 0.5, 0.8333, 0.4333], ["Ga", 0.5, 0.3333, 0.4333], ["Ga", 0.6667, 0.6667, 0.4333], ["Ga", 0.8333, 1.0, 0.4333], ["Ga", 0.6667, 0.1667, 0.4333], ["Ga", 0.8333, 0.5, 0.4333], ["Ga", 0.0, 0.8333, 0.4333], ["Ga", 1.0, 0.3333, 0.4333], ["N", 0.0, 0.5, 0.4196], ["N", 0.1667, 0.8333, 0.4196], ["N", 0.0, 0.0, 0.4196], ["N", 0.1667, 0.3333, 0.4196], ["N", 0.3333, 0.6667, 0.4196], ["N", 0.3333, 0.1667, 0.4196], ["N", 0.5, 0.5, 0.4196], ["N", 0.6667, 0.8333, 0.4196], ["N", 0.5, 0.0, 0.4196], ["N", 0.6667, 0.3333, 0.4196], ["N", 0.8333, 0.6667, 0.4196], ["N", 0.8333, 0.1667, 0.4196], ["Ga", 0.0, 0.5, 0.3778], ["Ga", 0.1667, 0.8333, 0.3778], ["Ga", 0.0, 0.0, 0.3778], ["Ga", 0.1667, 0.3333, 0.3778], ["Ga", 0.3333, 0.6667, 0.3778], ["Ga", 0.3333, 0.1667, 0.3778], ["Ga", 0.5, 0.5, 0.3778], ["Ga", 0.6667, 0.8333, 0.3778], ["Ga", 0.5, 0.0, 0.3778], ["Ga", 0.6667, 0.3333, 0.3778], ["Ga", 0.8333, 0.6667, 0.3778], ["Ga", 0.8333, 0.1667, 0.3778], ["N", 0.1667, 0.6667, 0.3641], ["N", 0.3333, 1.0, 0.3641], ["N", 0.1667, 0.1667, 0.3641], ["N", 0.3333, 0.5, 0.3641], ["N", 0.5, 0.8333, 0.3641], ["N", 0.5, 0.3333, 0.3641], ["N", 0.6667, 0.6667, 0.3641], ["N", 0.8333, 1.0, 0.3641], ["N", 0.6667, 0.1667, 0.3641], ["N", 0.8333, 0.5, 0.3641], ["N", 0.0, 0.8333, 0.3641], ["N", 1.0, 0.3333, 0.3641], ["H", 0.3333, 1.0, 0.3423], ["H", 0.1667, 0.1667, 0.3423], ["H", 0.3333, 0.5, 0.3423], ["H", 0.5, 0.8333, 0.3423], ["H", 0.6667, 0.6667, 0.3423], ["H", 0.6667, 0.1667, 0.3423], ["H", 0.8333, 0.5, 0.3423], ["H", 0.0, 0.8333, 0.3423], ["H", 1.0, 0.3333, 0.3423], ["Ga", 0.0013, 0.5046, 0.9985], ["Ga", 0.1632, 0.8333, 0.0005], ["Ga", 0.0051, 0.0066, 0.0004], ["Ga", 0.172, 0.3383, 0.9974], ["Ga", 0.3332, 0.6671, 0.9989], ["Ga", 0.3374, 0.1702, 0.0002], ["Ga", 0.4996, 0.5012, 0.0022], ["Ga", 0.6677, 0.8371, 0.0002], ["Ga", 0.5023, 0.0036, 0.0019], ["Ga", 0.673, 0.3371, 0.9983], ["Ga", 0.8332, 0.6705, 0.0014], ["Ga", 0.8338, 0.1702, 0.998], ["N", 0.1675, 0.6693, 0.0133], ["N", 0.3317, 0.0001, 0.0133], ["N", 0.1713, 0.1731, 0.013], ["N", 0.3319, 0.4998, 0.0143], ["N", 0.5003, 0.8337, 0.0138], ["N", 0.5034, 0.3351, 0.0141], ["N", 0.6662, 0.6704, 0.0136], ["N", 0.8361, 0.0041, 0.0133], ["N", 0.6697, 0.1703, 0.0142], ["N", 0.8364, 0.5048, 0.0141], ["N", 0.0013, 0.839, 0.0145], ["N", 0.0035, 0.3367, 0.0111], ["Ga", 0.1668, 0.6666, 0.055], ["Ga", 0.3328, 0.9999, 0.0555], ["Ga", 0.1676, 0.1683, 0.0551], ["Ga", 0.3323, 0.4994, 0.0555], ["Ga", 0.4999, 0.8327, 0.0554], ["Ga", 0.5011, 0.3332, 0.0554], ["Ga", 0.6668, 0.6673, 0.0557], ["Ga", 0.8338, 0.001, 0.0551], ["Ga", 0.6678, 0.1679, 0.0554], ["Ga", 0.8337, 0.4999, 0.0553], ["Ga", 0.0004, 0.8343, 0.0558], ["Ga", 0.0006, 0.3338, 0.0542], ["N", 0.0, 0.5, 0.0692], ["N", 0.1667, 0.8333, 0.0692], ["N", 0.0, 0.0, 0.0692], ["N", 0.1667, 0.3333, 0.0692], ["N", 0.3333, 0.6667, 0.0692], ["N", 0.3333, 0.1667, 0.0692], ["N", 0.5, 0.5, 0.0692], ["N", 0.6667, 0.8333, 0.0692], ["N", 0.5, 0.0, 0.0692], ["N", 0.6667, 0.3333, 0.0692], ["N", 0.8333, 0.6667, 0.0692], ["N", 0.8333, 0.1667, 0.0692], ["Ga", 0.0, 0.5, 0.1111], ["Ga", 0.1667, 0.8333, 0.1111], ["Ga", 0.0, 0.0, 0.1111], ["Ga", 0.1667, 0.3333, 0.1111], ["Ga", 0.3333, 0.6667, 0.1111], ["Ga", 0.3333, 0.1667, 0.1111], ["Ga", 0.5, 0.5, 0.1111], ["Ga", 0.6667, 0.8333, 0.1111], ["Ga", 0.5, 0.0, 0.1111], ["Ga", 0.6667, 0.3333, 0.1111], ["Ga", 0.8333, 0.6667, 0.1111], ["Ga", 0.8333, 0.1667, 0.1111], ["N", 0.1667, 0.6667, 0.1247], ["N", 0.3333, 1.0, 0.1247], ["N", 0.1667, 0.1667, 0.1247], ["N", 0.3333, 0.5, 0.1247], ["N", 0.5, 0.8333, 0.1247], ["N", 0.5, 0.3333, 0.1247], ["N", 0.6667, 0.6667, 0.1247], ["N", 0.8333, 1.0, 0.1247], ["N", 0.6667, 0.1667, 0.1247], ["N", 0.8333, 0.5, 0.1247], ["N", 0.0, 0.8333, 0.1247], ["N", 1.0, 0.3333, 0.1247], ["Ga", 0.1667, 0.6667, 0.1666], ["Ga", 0.3333, 1.0, 0.1666], ["Ga", 0.1667, 0.1667, 0.1666], ["Ga", 0.3333, 0.5, 0.1666], ["Ga", 0.5, 0.8333, 0.1666], ["Ga", 0.5, 0.3333, 0.1666], ["Ga", 0.6667, 0.6667, 0.1666], ["Ga", 0.8333, 1.0, 0.1666], ["Ga", 0.6667, 0.1667, 0.1666], ["Ga", 0.8333, 0.5, 0.1666], ["Ga", 0.0, 0.8333, 0.1666], ["Ga", 1.0, 0.3333, 0.1666], ["N", 0.0, 0.5, 0.1803], ["N", 0.1667, 0.8333, 0.1803], ["N", 0.0, 0.0, 0.1803], ["N", 0.1667, 0.3333, 0.1803], ["N", 0.3333, 0.6667, 0.1803], ["N", 0.3333, 0.1667, 0.1803], ["N", 0.5, 0.5, 0.1803], ["N", 0.6667, 0.8333, 0.1803], ["N", 0.5, 0.0, 0.1803], ["N", 0.6667, 0.3333, 0.1803], ["N", 0.8333, 0.6667, 0.1803], ["N", 0.8333, 0.1667, 0.1803], ["Ga", 0.0, 0.5, 0.2221], ["Ga", 0.1667, 0.8333, 0.2221], ["Ga", 0.0, 0.0, 0.2221], ["Ga", 0.1667, 0.3333, 0.2221], ["Ga", 0.3333, 0.6667, 0.2221], ["Ga", 0.3333, 0.1667, 0.2221], ["Ga", 0.5, 0.5, 0.2221], ["Ga", 0.6667, 0.8333, 0.2221], ["Ga", 0.5, 0.0, 0.2221], ["Ga", 0.6667, 0.3333, 0.2221], ["Ga", 0.8333, 0.6667, 0.2221], ["Ga", 0.8333, 0.1667, 0.2221], ["N", 0.1667, 0.6667, 0.2358], ["N", 0.3333, 1.0, 0.2358], ["N", 0.1667, 0.1667, 0.2358], ["N", 0.3333, 0.5, 0.2358], ["N", 0.5, 0.8333, 0.2358], ["N", 0.5, 0.3333, 0.2358], ["N", 0.6667, 0.6667, 0.2358], ["N", 0.8333, 1.0, 0.2358], ["N", 0.6667, 0.1667, 0.2358], ["N", 0.8333, 0.5, 0.2358], ["N", 0.0, 0.8333, 0.2358], ["N", 1.0, 0.3333, 0.2358], ["H", 0.3333, 1.0, 0.2576], ["H", 0.1667, 0.1667, 0.2576], ["H", 0.3333, 0.5, 0.2576], ["H", 0.5, 0.8333, 0.2576], ["H", 0.6667, 0.6667, 0.2576], ["H", 0.6667, 0.1667, 0.2576], ["H", 0.8333, 0.5, 0.2576], ["H", 0.0, 0.8333, 0.2576], ["H", 1.0, 0.3333, 0.2576], ["N", 0.2199, 0.4091, 0.8052], ["Al", 0.5541, 0.2542, 0.7147], ["N", 0.6709, 0.346, 0.6419], ["Al", 0.6537, 0.7106, 0.8286], ["O", 0.3199, 0.7799, 0.858], ["O", 0.9365, 0.6685, 0.7414], ["N", 0.9821, 0.4745, 0.644], ["Al", 0.7928, 0.955, 0.784], ["Al", 0.0566, 0.0604, 0.7532], ["Al", 0.7641, 0.5184, 0.8261], ["O", 0.4298, 0.082, 0.7064], ["In", 0.8464, 0.8638, 0.939], ["O", 0.5245, 0.7209, 0.8477], ["Al", 0.2542, 0.9501, 0.7173], ["O", 0.5144, 0.3545, 0.6896], ["In", 0.1687, 0.7172, 0.8208], ["Al", 0.3735, 0.2288, 0.8942], ["In", 0.8896, 0.461, 0.7288], ["In", 0.3648, 0.6148, 0.7898], ["N", 0.387, 0.8089, 0.8021], ["O", 0.9414, 0.3572, 0.8345], ["Al", 0.0832, 0.3089, 0.7113], ["N", 0.8413, 0.3028, 0.892], ["O", 0.3392, 0.1045, 0.8246], ["Al", 0.0508, 0.0207, 0.8854], ["Al", 0.579, 0.5097, 0.7707], ["In", 0.9368, 0.7378, 0.7841], ["O", 0.6978, 0.9819, 0.6979], ["In", 0.6632, 0.291, 0.782], ["O", 0.1434, 0.829, 0.9599], ["In", 0.0056, 0.8365, 0.6626], ["N", 0.51, 0.992, 0.6417], ["O", 0.7852, 0.8817, 0.8186], ["O", 0.0841, 0.4708, 0.7144], ["Al", 0.9967, 0.4208, 0.8697], ["O", 0.4943, 0.3764, 0.9133], ["In", 0.5286, 0.5323, 0.8806], ["O", 0.1271, 0.583, 0.7773], ["O", 0.1515, 0.419, 0.8778], ["O", 0.4127, 0.7246, 0.7487], ["O", 0.3576, 0.2033, 0.6391], ["In", 0.2096, 0.673, 0.7366], ["In", 0.1811, 0.1768, 0.6635], ["Al", 0.8297, 0.1305, 0.8972], ["In", 0.6659, 0.1606, 0.6632], ["O", 0.5574, 0.0143, 0.8474], ["In", 0.7305, 0.2172, 0.85], ["Al", 0.8303, 0.5008, 0.6558], ["N", 0.6623, 0.347, 0.9591], ["Al", 0.4655, 0.9058, 0.768], ["N", 0.0014, 0.0084, 0.6422], ["O", 0.6606, 0.0102, 0.9108], ["O", 0.3284, 0.8228, 0.9158], ["O", 0.4788, 0.4801, 0.9627], ["O", 0.6793, 0.8632, 0.9597], ["Al", 0.4695, 0.838, 0.8367], ["O", 0.5043, 0.4974, 0.6382], ["O", 0.3976, 0.5685, 0.9087], ["O", 0.5745, 0.6441, 0.7938], ["O", 0.1311, 0.8944, 0.8034], ["O", 0.8571, 0.7078, 0.9625], ["In", 0.1589, 0.6373, 0.6648], ["In", 0.3288, 0.9828, 0.9408], ["Al", 0.6559, 0.0067, 0.9483], ["O", 0.3197, 0.6512, 0.6379], ["In", 0.9382, 0.7021, 0.8732], ["O", 0.714, 0.2555, 0.7046], ["O", 0.964, 0.2265, 0.6833], ["O", 0.9034, 0.609, 0.9143], ["O", 0.0047, 0.1734, 0.7369], ["O", 0.1898, 0.002, 0.6825], ["O", 0.1598, 0.0014, 0.7383], ["O", 0.4613, 0.3555, 0.7967], ["O", 0.1944, 0.3368, 0.9547], ["O", 0.3052, 0.8882, 0.7499], ["Al", 0.106, 0.1737, 0.9365], ["O", 0.6563, 0.6263, 0.7344], ["O", 0.8081, 0.159, 0.959], ["Al", 0.9897, 0.3113, 0.6505], ["O", 0.5066, 0.088, 0.7736], ["O", 0.6813, 0.8318, 0.6378], ["N", 0.6523, 0.3241, 0.8271], ["O", 0.1191, 0.9108, 0.8678], ["O", 0.1997, 0.1409, 0.9083], ["Al", 0.4667, 0.2793, 0.8302], ["In", 0.2064, 0.3211, 0.8474], ["In", 0.607, 0.7952, 0.7271], ["O", 0.1453, 0.3241, 0.6376], ["In", 0.0098, 0.3619, 0.7924], ["N", 0.7088, 0.611, 0.8524], ["O", 0.3548, 0.1749, 0.9601], ["O", 0.856, 0.6554, 0.6388], ["In", 0.3414, 0.961, 0.6643], ["N", 0.22, 0.7819, 0.6968], ["O", 0.3929, 0.4524, 0.7557], ["Al", 0.1631, 0.0022, 0.8352], ["O", 0.0195, 0.0305, 0.9605], ["O", 0.0653, 0.5993, 0.8734], ["In", 0.5019, 0.6762, 0.6542], ["In", 0.2996, 0.043, 0.7788], ["O", 0.323, 0.6309, 0.9615], ["O", 0.8998, 0.1255, 0.7989], ["Al", 0.3527, 0.5103, 0.9449], ["N", 0.0714, 0.0975, 0.8473], ["Al", 0.8193, 0.6762, 0.7161], ["In", 0.4703, 0.9611, 0.8875], ["In", 0.8144, 0.3886, 0.93], ["O", 0.8565, 0.8183, 0.6937], ["O", 0.9048, 0.9071, 0.7658], ["O", 0.8178, 0.0853, 0.8608], ["In", 0.779, 0.1298, 0.734], ["O", 0.9683, 0.115, 0.9106], ["O", 0.7372, 0.5367, 0.7878], ["O", 0.1878, 0.1581, 0.7787], ["O", 0.1606, 0.8131, 0.6382], ["O", 0.2379, 0.3229, 0.6976], ["Al", 0.5138, 0.3525, 0.6521], ["N", 0.3947, 0.3281, 0.8605], ["O", 0.5841, 0.3569, 0.7455], ["In", 0.2581, 0.6378, 0.8928], ["O", 0.4754, 0.648, 0.6961], ["N", 0.8444, 0.3127, 0.7608], ["O", 0.9055, 0.8596, 0.8982], ["Al", 0.5064, 0.3432, 0.9492], ["O", 0.4235, 0.1059, 0.9027], ["O", 0.5023, 0.993, 0.9623], ["N", 0.9524, 0.6471, 0.8249], ["O", 0.8362, 0.5503, 0.6926], ["O", 0.9876, 0.5265, 0.9596], ["Al", 0.9019, 0.0556, 0.8333], ["In", 0.8304, 0.9822, 0.6673], ["Al", 0.9876, 0.677, 0.9468], ["O", 0.8316, 0.1679, 0.6369], ["In", 0.4387, 0.461, 0.7134], ["Al", 0.301, 0.3319, 0.7838], ["N", 0.6586, 0.9486, 0.7597]]}, "structure_after_r2scan": {"lattice_angstrom": [[9.567, 5.524, 0.0], [-9.567, 5.524, 0.0], [0.0, 0.0, 46.77]], "sites_fractional": [["Ga", 0.9975, 0.4963, 0.6015], ["Ga", 0.1642, 0.8301, 0.599], ["Ga", 0.9986, 0.0013, 0.6021], ["Ga", 0.1676, 0.3324, 0.599], ["Ga", 0.3301, 0.6648, 0.5987], ["Ga", 0.3348, 0.167, 0.5991], ["Ga", 0.5012, 0.4985, 0.5981], ["Ga", 0.6695, 0.8347, 0.5988], ["Ga", 0.5001, 0.9976, 0.6024], ["Ga", 0.6688, 0.3315, 0.6006], ["Ga", 0.835, 0.6653, 0.5998], ["Ga", 0.8291, 0.1627, 0.5971], ["N", 0.1624, 0.6619, 0.5861], ["N", 0.333, 0.9983, 0.5869], ["N", 0.167, 0.1649, 0.5864], ["N", 0.3339, 0.4989, 0.5858], ["N", 0.4995, 0.8314, 0.5863], ["N", 0.5024, 0.3324, 0.5857], ["N", 0.6686, 0.6659, 0.5861], ["N", 0.8346, 0.9993, 0.5855], ["N", 0.6631, 0.1642, 0.5859], ["N", 0.8342, 0.4981, 0.5862], ["N", 0.9991, 0.8347, 0.5866], ["N", 0.9994, 0.3325, 0.586], ["Ga", 0.1654, 0.6655, 0.5443], ["Ga", 0.3339, 0.9999, 0.5448], ["Ga", 0.1663, 0.1659, 0.5446], ["Ga", 0.3333, 0.4998, 0.5441], ["Ga", 0.5001, 0.8338, 0.5446], ["Ga", 0.5008, 0.3331, 0.5442], ["Ga", 0.6675, 0.6668, 0.5443], ["Ga", 0.8341, 0.9998, 0.544], ["Ga", 0.6653, 0.1663, 0.5444], ["Ga", 0.8336, 0.4996, 0.5446], ["Ga", 0.9997, 0.834, 0.5448], ["Ga", 0.0001, 0.3341, 0.5443], ["N", 0.0, 0.5, 0.5307], ["N", 0.1667, 0.8333, 0.5307], ["N", 0.0, 0.0, 0.5307], ["N", 0.1667, 0.3333, 0.5307], ["N", 0.3333, 0.6667, 0.5307], ["N", 0.3333, 0.1667, 0.5307], ["N", 0.5, 0.5, 0.5307], ["N", 0.6667, 0.8333, 0.5307], ["N", 0.5, 0.0, 0.5307], ["N", 0.6667, 0.3333, 0.5307], ["N", 0.8333, 0.6667, 0.5307], ["N", 0.8333, 0.1667, 0.5307], ["Ga", 0.0, 0.5, 0.4888], ["Ga", 0.1667, 0.8333, 0.4888], ["Ga", 0.0, 0.0, 0.4888], ["Ga", 0.1667, 0.3333, 0.4888], ["Ga", 0.3333, 0.6667, 0.4888], ["Ga", 0.3333, 0.1667, 0.4888], ["Ga", 0.5, 0.5, 0.4888], ["Ga", 0.6667, 0.8333, 0.4888], ["Ga", 0.5, 0.0, 0.4888], ["Ga", 0.6667, 0.3333, 0.4888], ["Ga", 0.8333, 0.6667, 0.4888], ["Ga", 0.8333, 0.1667, 0.4888], ["N", 0.1667, 0.6667, 0.4752], ["N", 0.3333, 1.0, 0.4752], ["N", 0.1667, 0.1667, 0.4752], ["N", 0.3333, 0.5, 0.4752], ["N", 0.5, 0.8333, 0.4752], ["N", 0.5, 0.3333, 0.4752], ["N", 0.6667, 0.6667, 0.4752], ["N", 0.8333, 1.0, 0.4752], ["N", 0.6667, 0.1667, 0.4752], ["N", 0.8333, 0.5, 0.4752], ["N", 0.0, 0.8333, 0.4752], ["N", 1.0, 0.3333, 0.4752], ["Ga", 0.1667, 0.6667, 0.4333], ["Ga", 0.3333, 1.0, 0.4333], ["Ga", 0.1667, 0.1667, 0.4333], ["Ga", 0.3333, 0.5, 0.4333], ["Ga", 0.5, 0.8333, 0.4333], ["Ga", 0.5, 0.3333, 0.4333], ["Ga", 0.6667, 0.6667, 0.4333], ["Ga", 0.8333, 1.0, 0.4333], ["Ga", 0.6667, 0.1667, 0.4333], ["Ga", 0.8333, 0.5, 0.4333], ["Ga", 0.0, 0.8333, 0.4333], ["Ga", 1.0, 0.3333, 0.4333], ["N", 0.0, 0.5, 0.4196], ["N", 0.1667, 0.8333, 0.4196], ["N", 0.0, 0.0, 0.4196], ["N", 0.1667, 0.3333, 0.4196], ["N", 0.3333, 0.6667, 0.4196], ["N", 0.3333, 0.1667, 0.4196], ["N", 0.5, 0.5, 0.4196], ["N", 0.6667, 0.8333, 0.4196], ["N", 0.5, 0.0, 0.4196], ["N", 0.6667, 0.3333, 0.4196], ["N", 0.8333, 0.6667, 0.4196], ["N", 0.8333, 0.1667, 0.4196], ["Ga", 0.0, 0.5, 0.3778], ["Ga", 0.1667, 0.8333, 0.3778], ["Ga", 0.0, 0.0, 0.3778], ["Ga", 0.1667, 0.3333, 0.3778], ["Ga", 0.3333, 0.6667, 0.3778], ["Ga", 0.3333, 0.1667, 0.3778], ["Ga", 0.5, 0.5, 0.3778], ["Ga", 0.6667, 0.8333, 0.3778], ["Ga", 0.5, 0.0, 0.3778], ["Ga", 0.6667, 0.3333, 0.3778], ["Ga", 0.8333, 0.6667, 0.3778], ["Ga", 0.8333, 0.1667, 0.3778], ["N", 0.1667, 0.6667, 0.3641], ["N", 0.3333, 1.0, 0.3641], ["N", 0.1667, 0.1667, 0.3641], ["N", 0.3333, 0.5, 0.3641], ["N", 0.5, 0.8333, 0.3641], ["N", 0.5, 0.3333, 0.3641], ["N", 0.6667, 0.6667, 0.3641], ["N", 0.8333, 1.0, 0.3641], ["N", 0.6667, 0.1667, 0.3641], ["N", 0.8333, 0.5, 0.3641], ["N", 0.0, 0.8333, 0.3641], ["N", 1.0, 0.3333, 0.3641], ["H", 0.3333, 1.0, 0.3423], ["H", 0.1667, 0.1667, 0.3423], ["H", 0.3333, 0.5, 0.3423], ["H", 0.5, 0.8333, 0.3423], ["H", 0.6667, 0.6667, 0.3423], ["H", 0.6667, 0.1667, 0.3423], ["H", 0.8333, 0.5, 0.3423], ["H", 0.0, 0.8333, 0.3423], ["H", 1.0, 0.3333, 0.3423], ["Ga", 0.0002, 0.5033, 0.9988], ["Ga", 0.1618, 0.832, 0.0007], ["Ga", 0.0035, 0.0049, 0.0007], ["Ga", 0.1701, 0.3364, 0.9977], ["Ga", 0.3317, 0.6655, 0.9991], ["Ga", 0.3363, 0.1692, 0.0005], ["Ga", 0.4981, 0.4998, 0.0023], ["Ga", 0.6664, 0.8359, 0.0006], ["Ga", 0.5006, 0.0024, 0.0021], ["Ga", 0.6717, 0.3364, 0.9984], ["Ga", 0.8321, 0.6691, 0.0017], ["Ga", 0.8318, 0.1684, 0.9983], ["N", 0.1668, 0.6684, 0.0135], ["N", 0.3304, 0.9992, 0.0134], ["N", 0.1701, 0.1718, 0.0131], ["N", 0.3306, 0.4982, 0.0145], ["N", 0.4988, 0.8326, 0.0139], ["N", 0.5023, 0.3342, 0.0143], ["N", 0.6649, 0.669, 0.0137], ["N", 0.8351, 0.0029, 0.0135], ["N", 0.6682, 0.1691, 0.0143], ["N", 0.8355, 0.5038, 0.0143], ["N", 0.0003, 0.838, 0.0147], ["N", 0.0021, 0.3352, 0.0113], ["Ga", 0.1666, 0.6665, 0.0551], ["Ga", 0.3327, 0.9998, 0.0555], ["Ga", 0.1675, 0.1682, 0.0551], ["Ga", 0.3321, 0.4993, 0.0556], ["Ga", 0.4995, 0.8325, 0.0554], ["Ga", 0.501, 0.3332, 0.0555], ["Ga", 0.6665, 0.6672, 0.0557], ["Ga", 0.8336, 0.001, 0.0552], ["Ga", 0.6676, 0.1679, 0.0554], ["Ga", 0.8334, 0.4999, 0.0554], ["Ga", 0.0003, 0.8342, 0.0559], ["Ga", 0.0005, 0.3336, 0.0543], ["N", 0.0, 0.5, 0.0692], ["N", 0.1667, 0.8333, 0.0692], ["N", 0.0, 0.0, 0.0692], ["N", 0.1667, 0.3333, 0.0692], ["N", 0.3333, 0.6667, 0.0692], ["N", 0.3333, 0.1667, 0.0692], ["N", 0.5, 0.5, 0.0692], ["N", 0.6667, 0.8333, 0.0692], ["N", 0.5, 0.0, 0.0692], ["N", 0.6667, 0.3333, 0.0692], ["N", 0.8333, 0.6667, 0.0692], ["N", 0.8333, 0.1667, 0.0692], ["Ga", 0.0, 0.5, 0.1111], ["Ga", 0.1667, 0.8333, 0.1111], ["Ga", 0.0, 0.0, 0.1111], ["Ga", 0.1667, 0.3333, 0.1111], ["Ga", 0.3333, 0.6667, 0.1111], ["Ga", 0.3333, 0.1667, 0.1111], ["Ga", 0.5, 0.5, 0.1111], ["Ga", 0.6667, 0.8333, 0.1111], ["Ga", 0.5, 0.0, 0.1111], ["Ga", 0.6667, 0.3333, 0.1111], ["Ga", 0.8333, 0.6667, 0.1111], ["Ga", 0.8333, 0.1667, 0.1111], ["N", 0.1667, 0.6667, 0.1247], ["N", 0.3333, 1.0, 0.1247], ["N", 0.1667, 0.1667, 0.1247], ["N", 0.3333, 0.5, 0.1247], ["N", 0.5, 0.8333, 0.1247], ["N", 0.5, 0.3333, 0.1247], ["N", 0.6667, 0.6667, 0.1247], ["N", 0.8333, 1.0, 0.1247], ["N", 0.6667, 0.1667, 0.1247], ["N", 0.8333, 0.5, 0.1247], ["N", 0.0, 0.8333, 0.1247], ["N", 1.0, 0.3333, 0.1247], ["Ga", 0.1667, 0.6667, 0.1666], ["Ga", 0.3333, 1.0, 0.1666], ["Ga", 0.1667, 0.1667, 0.1666], ["Ga", 0.3333, 0.5, 0.1666], ["Ga", 0.5, 0.8333, 0.1666], ["Ga", 0.5, 0.3333, 0.1666], ["Ga", 0.6667, 0.6667, 0.1666], ["Ga", 0.8333, 1.0, 0.1666], ["Ga", 0.6667, 0.1667, 0.1666], ["Ga", 0.8333, 0.5, 0.1666], ["Ga", 0.0, 0.8333, 0.1666], ["Ga", 1.0, 0.3333, 0.1666], ["N", 0.0, 0.5, 0.1803], ["N", 0.1667, 0.8333, 0.1803], ["N", 0.0, 0.0, 0.1803], ["N", 0.1667, 0.3333, 0.1803], ["N", 0.3333, 0.6667, 0.1803], ["N", 0.3333, 0.1667, 0.1803], ["N", 0.5, 0.5, 0.1803], ["N", 0.6667, 0.8333, 0.1803], ["N", 0.5, 0.0, 0.1803], ["N", 0.6667, 0.3333, 0.1803], ["N", 0.8333, 0.6667, 0.1803], ["N", 0.8333, 0.1667, 0.1803], ["Ga", 0.0, 0.5, 0.2221], ["Ga", 0.1667, 0.8333, 0.2221], ["Ga", 0.0, 0.0, 0.2221], ["Ga", 0.1667, 0.3333, 0.2221], ["Ga", 0.3333, 0.6667, 0.2221], ["Ga", 0.3333, 0.1667, 0.2221], ["Ga", 0.5, 0.5, 0.2221], ["Ga", 0.6667, 0.8333, 0.2221], ["Ga", 0.5, 0.0, 0.2221], ["Ga", 0.6667, 0.3333, 0.2221], ["Ga", 0.8333, 0.6667, 0.2221], ["Ga", 0.8333, 0.1667, 0.2221], ["N", 0.1667, 0.6667, 0.2358], ["N", 0.3333, 1.0, 0.2358], ["N", 0.1667, 0.1667, 0.2358], ["N", 0.3333, 0.5, 0.2358], ["N", 0.5, 0.8333, 0.2358], ["N", 0.5, 0.3333, 0.2358], ["N", 0.6667, 0.6667, 0.2358], ["N", 0.8333, 1.0, 0.2358], ["N", 0.6667, 0.1667, 0.2358], ["N", 0.8333, 0.5, 0.2358], ["N", 0.0, 0.8333, 0.2358], ["N", 1.0, 0.3333, 0.2358], ["H", 0.3333, 1.0, 0.2576], ["H", 0.1667, 0.1667, 0.2576], ["H", 0.3333, 0.5, 0.2576], ["H", 0.5, 0.8333, 0.2576], ["H", 0.6667, 0.6667, 0.2576], ["H", 0.6667, 0.1667, 0.2576], ["H", 0.8333, 0.5, 0.2576], ["H", 0.0, 0.8333, 0.2576], ["H", 1.0, 0.3333, 0.2576], ["N", 0.2106, 0.3978, 0.8052], ["Al", 0.5471, 0.245, 0.7148], ["N", 0.6694, 0.3428, 0.6419], ["Al", 0.6442, 0.6998, 0.8289], ["O", 0.311, 0.7698, 0.8584], ["O", 0.9301, 0.6573, 0.7419], ["N", 0.9803, 0.47, 0.6443], ["Al", 0.7849, 0.9435, 0.7846], ["Al", 0.0481, 0.0493, 0.7538], ["Al", 0.7559, 0.5096, 0.8266], ["O", 0.4236, 0.0721, 0.7075], ["In", 0.8416, 0.8595, 0.9393], ["O", 0.5151, 0.7093, 0.8483], ["Al", 0.2471, 0.9414, 0.718], ["O", 0.5075, 0.3442, 0.6895], ["In", 0.16, 0.7078, 0.8215], ["Al", 0.3673, 0.2222, 0.8944], ["In", 0.8817, 0.4491, 0.7289], ["In", 0.3533, 0.6037, 0.7896], ["N", 0.3766, 0.7973, 0.8026], ["O", 0.934, 0.3483, 0.8344], ["Al", 0.0759, 0.2979, 0.7121], ["N", 0.8357, 0.2958, 0.8921], ["O", 0.3318, 0.095, 0.8253], ["Al", 0.0441, 0.0126, 0.886], ["Al", 0.5709, 0.5012, 0.7712], ["In", 0.9299, 0.7263, 0.7845], ["O", 0.6943, 0.9721, 0.6991], ["In", 0.6542, 0.2821, 0.7824], ["O", 0.1407, 0.8264, 0.9602], ["In", 0.0037, 0.8327, 0.663], ["N", 0.5082, 0.99, 0.6423], ["O", 0.7766, 0.8707, 0.8193], ["O", 0.0762, 0.4593, 0.7152], ["Al", 0.9904, 0.413, 0.8695], ["O", 0.4883, 0.371, 0.9132], ["In", 0.5181, 0.5243, 0.8801], ["O", 0.1183, 0.5719, 0.7773], ["O", 0.1456, 0.4117, 0.8776], ["O", 0.4035, 0.7148, 0.7487], ["O", 0.3552, 0.199, 0.6392], ["In", 0.2003, 0.6638, 0.7368], ["In", 0.1793, 0.1715, 0.6639], ["Al", 0.8241, 0.1238, 0.8974], ["In", 0.6656, 0.1589, 0.6633], ["O", 0.5509, 0.0029, 0.8478], ["In", 0.7235, 0.2071, 0.85], ["Al", 0.8285, 0.4974, 0.656], ["N", 0.6607, 0.3473, 0.9595], ["Al", 0.4568, 0.895, 0.7685], ["N", 0.9989, 0.0045, 0.6428], ["O", 0.6553, 0.0045, 0.9112], ["O", 0.3222, 0.8172, 0.9163], ["O", 0.4741, 0.4762, 0.9628], ["O", 0.6761, 0.8607, 0.9603], ["Al", 0.4604, 0.8265, 0.837], ["O", 0.5033, 0.4936, 0.6384], ["O", 0.3915, 0.5639, 0.909], ["O", 0.5646, 0.634, 0.7942], ["O", 0.1233, 0.8842, 0.8042], ["O", 0.8553, 0.7058, 0.9629], ["In", 0.1572, 0.6353, 0.6644], ["In", 0.3251, 0.9807, 0.9408], ["Al", 0.6517, 0.0031, 0.9485], ["O", 0.3207, 0.6504, 0.6384], ["In", 0.9312, 0.6942, 0.8735], ["O", 0.7069, 0.2465, 0.705], ["O", 0.9599, 0.2179, 0.6835], ["O", 0.8988, 0.6045, 0.9149], ["O", 0.9957, 0.1628, 0.7377], ["O", 0.1867, 0.9973, 0.6831], ["O", 0.1496, 0.9893, 0.7387], ["O", 0.4531, 0.3454, 0.7969], ["O", 0.1892, 0.332, 0.9551], ["O", 0.2967, 0.8784, 0.7506], ["Al", 0.101, 0.1688, 0.9367], ["O", 0.6511, 0.6172, 0.7349], ["O", 0.8035, 0.1556, 0.9595], ["Al", 0.9884, 0.3067, 0.651], ["O", 0.4995, 0.0773, 0.7746], ["O", 0.6798, 0.8297, 0.6383], ["N", 0.6444, 0.3151, 0.8278], ["O", 0.1136, 0.9024, 0.8689], ["O", 0.1939, 0.1331, 0.9088], ["Al", 0.4586, 0.2702, 0.8304], ["In", 0.1964, 0.3099, 0.8471], ["In", 0.5993, 0.7844, 0.7279], ["O", 0.1446, 0.3211, 0.6383], ["In", 0.0014, 0.3499, 0.7923], ["N", 0.7004, 0.6014, 0.8529], ["O", 0.3539, 0.1726, 0.9604], ["O", 0.8553, 0.6524, 0.6391], ["In", 0.3392, 0.9568, 0.6651], ["N", 0.213, 0.7744, 0.6973], ["O", 0.3859, 0.4441, 0.7561], ["Al", 0.1561, 0.992, 0.836], ["O", 0.0154, 0.0269, 0.9609], ["O", 0.0573, 0.5907, 0.8742], ["In", 0.5019, 0.6724, 0.6548], ["In", 0.2921, 0.0318, 0.7796], ["O", 0.3189, 0.6261, 0.9618], ["O", 0.8908, 0.1141, 0.7997], ["Al", 0.3471, 0.5052, 0.9451], ["N", 0.0636, 0.0866, 0.8479], ["Al", 0.8146, 0.6676, 0.7165], ["In", 0.4645, 0.9533, 0.8878], ["In", 0.8107, 0.3838, 0.9301], ["O", 0.854, 0.8108, 0.6942], ["O", 0.897, 0.8961, 0.7666], ["O", 0.8121, 0.0775, 0.8613], ["In", 0.7688, 0.1185, 0.7353], ["O", 0.9627, 0.1087, 0.9111], ["O", 0.7286, 0.5276, 0.7882], ["O", 0.1801, 0.1472, 0.7792], ["O", 0.1597, 0.8108, 0.6384], ["O", 0.2311, 0.3109, 0.6989], ["Al", 0.5112, 0.3477, 0.6521], ["N", 0.3857, 0.3198, 0.8606], ["O", 0.5739, 0.3458, 0.7456], ["In", 0.2501, 0.6308, 0.8934], ["O", 0.4707, 0.6381, 0.6965], ["N", 0.8354, 0.3022, 0.7614], ["O", 0.8983, 0.8529, 0.8985], ["Al", 0.5039, 0.3411, 0.9491], ["O", 0.4207, 0.1015, 0.9026], ["O", 0.4987, 0.9908, 0.9626], ["N", 0.9442, 0.638, 0.8258], ["O", 0.8309, 0.542, 0.6929], ["O", 0.9852, 0.5236, 0.9601], ["Al", 0.8938, 0.0442, 0.8339], ["In", 0.8282, 0.9778, 0.6681], ["Al", 0.9848, 0.6737, 0.947], ["O", 0.8304, 0.1654, 0.6371], ["In", 0.4337, 0.451, 0.7138], ["Al", 0.2927, 0.3213, 0.7838], ["N", 0.6495, 0.9366, 0.7608]]}, "definitions": "The barrier for holes is the channel's valence edge less the insulator's, and that for electrons is the insulator's conduction edge less the channel's. By our own rule, the glass's valence edge passes over one filled level for every 20 anions, which in oxides usually puts it 0.2 to 0.7 eV under the highest, and with nitrogen can put it further. Its conduction edge passes over up to as many empty levels that are spread over fewer than ten atoms.", "run_times": ["r²SCAN and HSE06 on the channel's crystal (4 atoms): 11 s on 16 vCPUs (Intel Xeon).", "melt, quench and vibrations of the glass with PET-MAD, 6 runs (123 atoms): 1,478 to 2,687 s each on 4 vCPUs (AMD EPYC, Intel Xeon).", "r²SCAN relaxation of the glass in the DFT code, 6 runs (123 atoms): 149 to 577 s each on 16 vCPUs (Intel Xeon).", "levels of the glass in the DFT code, once with HSE06 and twice with dielectric-dependent PBE0, 6 runs (123 atoms): 332 to 1,679 s each on 16 vCPUs (Intel Xeon).", "melt and quench of the insulator on the channel with PET-MAD, 10 runs (304 atoms): 1,316 to 3,670 s each on 16 vCPUs (AMD EPYC).", "r²SCAN relaxation of the stack in the DFT code, 10 runs (394 atoms): 278 to 1,284 s each on 16 vCPUs (Intel Xeon)."]}